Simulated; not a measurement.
{"formula": "TaNbC", "space_group": "P3m1", "property": "plasma frequency and Fermi velocity", "method": {"name": "r²SCAN", "program": "The DFT code and BoltzTraP2 26.3.1", "known_error": "In our tests on 28 metals, its plasma frequencies missed the measured ones by 13% in the median and were mostly too high, most of all in the magnets Fe and FeSn, at 1.7 and 2.6 times the measured."}, "notes": ["BoltzTraP2 interpolated the bands from 3950 irreducible k-points. The sums over the Fermi surface are at 300 K, without spin–orbit coupling. The plasma frequency is Drude's, unscreened. All electrons are taken to have one mean free path λ, which isn't calculated. Correlations that make electrons heavier are left out."], "structure": {"cell": {"a": 3.121, "c": 4.964}, "sites": [["Ta", "1a", 0, 0, 0], ["Nb", "1b", "1/3", "2/3", 0.4962], ["C", "1c", "2/3", "1/3", 0.7512]], "relaxed_in": "r²SCAN", "starting_structure": "a calculated one from the Alexandria database"}, "values": {"plasma_frequency_eV": 3.37, "rms_fermi_velocity_1e5_m_per_s": 5.2, "resistivity_times_mean_free_path_1e-16_ohm_m2": 24.4, "lowest_plasma_frequency_eV": 3.27, "highest_plasma_frequency_eV": 3.57, "resistivity_times_mean_free_path_along_best_axis_1e-16_ohm_m2": 22.0, "resistivity_times_mean_free_path_along_worst_axis_1e-16_ohm_m2": 25.8}, "ground_state": {"method": "r²SCAN", "program": "dft", "energy_above_hull_meV_per_atom": 3, "magnetic_order": "none"}, "notes_on_the_results": {"notes": ["The plasma frequency is 3.27 eV in the ab plane and 3.57 along c, with a root mean square of 3.37. On their own k-mesh, these sums have 0.22 states per eV and atom at the Fermi level.", "The resistivity times λ is 25.8 × 10⁻¹⁶ Ω m² in the ab plane and 22.0 along c, with a harmonic mean of 24.4."]}, "run_times": {"this_property": ["r²SCAN single point with band energies, 6 runs (3 atoms, 1,352 k-points): from 12 s (bands at 320 k-points) to 22 s (bands at 1,480 k-points) on 4 vCPUs (AMD EPYC), summing to 87 s.", "r²SCAN single point with band energies (3 atoms, 1,352 k-points, bands at 3,950 k-points): 13 s on 16 vCPUs (AMD EPYC).", "BoltzTraP2, band interpolation and Boltzmann transport, 3 runs (3 atoms, 3 bands): from 11 s (238 irreducible k-points) to 28 s (1,480 irreducible k-points) on 4 vCPUs (AMD EPYC), summing to 50 s.", "BoltzTraP2, band interpolation and Boltzmann transport (3 atoms, 3 bands, 3,950 irreducible k-points): 63 s on 32 vCPUs (AMD EPYC).", "Together these used 46 vCPU-minutes."]}}